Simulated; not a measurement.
{"formula": "La2NiNpS5", "space_group": "Cmc2_1", "property": "relaxed structure and formation energy", "method": {"name": "r²SCAN", "program": "dft", "known_error": "On compounds of Pa to Cm in our tests, with or without rVV10, it missed over 50 measured formation enthalpies by 0.07 to 0.08 eV per atom and 147 volumes by 2.2% on average."}, "notes": ["A learned potential took the relaxation's first steps, and DFT finished it. No distortion of lower symmetry was looked for, except any that an order of spins or orbitals brings, so the crystal may be unstable against one.", "The values with spin–orbit coupling rest on a further run, with no atom moved and the spins started along c. All the others leave it out. With Pa to Cm we haven't tested the coupling's effect on the formation energy against measurement, and it can differ much between functionals and between programs.", "The hull is built from a list of measured and predicted phases of these elements, in the same method. Most of those were relaxed by a learned potential and then loosely by DFT, which in a few left the potential's cell as it was.", "In our tests the cohesive energies of 22 transition metals missed by 0.4 eV per atom on average, and a compound carries its elements' errors in proportion.", "In our tests the cohesive energies of Th to Cm missed by up to 1 eV per atom.", "The states at the Fermi level are averaged over about 0.1 eV.", "A label such as La1 counts that element's sites, in the structure's order.", "Our list of phases has no other structure of this formula, so none was compared.", "A partly filled 5f shell has several states in r²SCAN, and a calculation can end in one that is up to 0.1 eV per atom above the lowest, with another gap and another ranking of the magnetic orders. In our tests, r²SCAN's volumes for metals with moments on uranium, plutonium or americium ran from 6% too small to 15% too large.", "The moments on neptunium are the spins alone, without the orbital moment, which opposes the spin and is usually as large or larger. The real moments on neptunium, and their order, may be quite different, and in many such metals they vanish.", "Neptunium has no stable isotope, so this crystal is radioactive.", "DFT can miss strong correlation in the 5f bands of neptunium, so the real states at the Fermi level may be quite different.", "Without a U, r²SCAN can turn an insulating sulfide or selenide with moments into a metal, as r²SCAN did GaV₄S₈ in our tests, though most such metals had no gap in HSE06 either.", "r²SCAN can give a metal moments that are too large, or that the real one lacks, and can choose the wrong order."], "caution": "Some of these results are doubtful; see the notes after them.", "values": {"formation_energy_eV_per_atom": -2.011, "energy_above_hull_meV_per_atom": 65, "cohesive_energy_eV_per_atom": 5.53, "band_gap_eV": 0.0, "states_at_fermi_level_per_eV_per_atom": 0.39, "unenhanced_sommerfeld_coefficient_mJ_per_K2_per_mol_of_atoms": 0.93, "density_g_per_cm3": 6.05, "volume_Å3_per_atom": 22.36, "magnetic_order": "antiferromagnetic", "kind_of_order_is_decided_in_this_method": false, "net_moment_μB_per_formula_unit": 0.0, "formation_energy_with_spin_orbit_eV_per_atom": -1.997, "band_gap_with_spin_orbit_eV": 0.0, "states_at_fermi_level_with_spin_orbit_per_eV_per_atom": 0.37, "dimensions_of_bonding": 3, "is_polar": true, "nearest_neighbours_Å": {"Ni–S": 2.25, "Np–S": 2.74, "La–S": 2.92}, "neighbours": {"La1 and La2": "8 S at 2.92 to 3.36 Å", "Ni": "4 S (1 at 2.25, 2 at 2.30 and 1 at 2.31 Å) and 2 Np at 3.14 Å [NiS₄, with angles of 97, 106, 113 and 119°]", "Np": "6 S at 2.74 to 2.81 Å and 2 Ni at 3.14 Å [NpS₆ octahedron, angles 85 to 100°]", "S1": "2 Ni at 2.30 Å (119° apart), 1 Np at 2.74 Å and 2 La at 2.92 and 3.20 Å", "S2": "2 Np at 2.81 Å and 3 La (2 at 3.08 and 1 at 3.15 Å)", "S3": "1 Ni at 2.31 Å, 2 Np at 2.79 Å and 3 La (2 at 3.06 and 1 at 3.36 Å)", "S4": "1 Np at 2.77 Å and 4 La (2 at 2.95 and 2 at 2.97 Å)", "S5": "1 Ni at 2.25 Å and 4 La (2 at 2.92 and 2 at 2.96 Å)"}, "shortest_distances_of_other_pairs_Å": {"La–Ni": 3.57, "La–La": 3.96, "Ni–Ni": 3.96, "Np–Np": 3.96}, "lowest_mixture_of_other_formulas": [{"formula": "La2NpS5", "space_group": "Pnma", "share_of_atoms": 0.889, "formation_energy_eV_per_atom": -2.336, "structure_is_by_analogy": true}, {"formula": "Ni", "share_of_atoms": 0.111}], "energy_above_that_mixture_meV_per_atom": 65}, "structure": {"cell": {"a": 3.957, "b": 16.788, "c": 12.118}, "sites": [["La", "4a", 0, 0.1164, 0], ["La", "4a", 0, 0.1164, 0.3464], ["Ni", "4a", 0, 0.4469, 0.0751], ["Np", "4a", 0, 0.1787, 0.677], ["S", "4a", 0, 0.0158, 0.6568], ["S", "4a", 0, 0.3037, 0.3393], ["S", "4a", 0, 0.3163, 0.0151], ["S", "4a", 0, 0.3435, 0.6719], ["S", "4a", 0, 0.4963, 0.4073]], "relaxed_in": "r²SCAN", "before_relaxation": {"source": "a calculated one from the Alexandria database", "space_group": "Cmc2_1", "cell": {"a": 3.924, "b": 16.526, "c": 12.103}, "sites": [["La", "4a", 0, 0.1156, 0], ["La", "4a", 0, 0.1172, 0.351], ["Ni", "4a", 0, 0.445, 0.0727], ["Np", "4a", 0, 0.1791, 0.6792], ["S", "4a", 0, 0.0213, 0.6584], ["S", "4a", 0, 0.3031, 0.3372], ["S", "4a", 0, 0.3129, 0.0225], ["S", "4a", 0, 0.3444, 0.6751], ["S", "4a", 0, 0.4954, 0.4059]]}}, "notes_on_the_results": {"notes": ["Through its 8 S, La1 shares faces with 3 La, edges with 3 La, 2 Ni and 3 Np, and corners with 4 La, 1 Ni and 3 Np. Through its 8 S, La2 shares faces with 3 La, edges with 3 La, 2 Ni and 3 Np, and corners with 4 La, 2 Ni and 3 Np. Through its 4 S, Ni shares edges with 4 La and 2 Np, and corners with 3 La and 2 Ni (Ni–S–Ni 119°). Through its 6 S, Np shares edges with 6 La, 2 Ni and 2 Np, and corners with 6 La.", "The formation energy is relative to double hcp La, ferromagnetic fcc Ni, α-Np and orthorhombic S₈.", "The magnetic order is undecided, since the lowest states are too close to rank with confidence."]}, "run_times": {"relaxation_and_ground_state": ["The learned potential PET-OMat, first guess at the structure, which DFT may not use (18 atoms): 10 s on 4 vCPUs (AMD EPYC).", "r²SCAN single point (18 atoms, 24 k-points, spin-polarised): 4.3 min on 4 vCPUs (Intel Xeon).", "r²SCAN single point, 14 runs (spin-polarised): from 3.5 min (18 atoms, 144 k-points, light settings) to 30 min (36 atoms, 60 k-points, light settings) on 16 vCPUs, summing to 3.1 h.", "r²SCAN single point, 3 runs (36 atoms, spin-polarised): from 22 min (120 k-points) to 39 min (108 k-points) on 32 vCPUs (Intel Xeon), summing to 92 min.", "r²SCAN relaxation, 3 runs (18 atoms, spin-polarised): from 21 min (120 k-points, 10 steps) to 44 min (240 k-points, 9 steps) on 16 vCPUs (Intel Xeon), summing to 88 min.", "r²SCAN relaxation, 2 runs (36 atoms, spin-polarised): 70 min (108 k-points, 6 steps) and 91 min (60 k-points, 10 steps) on 32 vCPUs (Intel Xeon).", "r²SCAN relaxation, with its SCF unconverged (36 atoms, 60 k-points, spin-polarised): 12 min on 16 vCPUs (Intel Xeon).", "r²SCAN single point with band energies (36 atoms, 120 k-points, bands at 87 k-points, spin-polarised): 39 min on 32 vCPUs (Intel Xeon).", "r²SCAN single point with density of states (36 atoms, 24 k-points, 192-point k-mesh for the density of states, spin-polarised): 22 min on 16 vCPUs (Intel Xeon).", "r²SCAN+SOC single point with density of states (36 atoms, 24 k-points, 192-point k-mesh for the density of states): 77 min on 32 vCPUs (Intel Xeon).", "Together these used 280 vCPU-hours."]}}